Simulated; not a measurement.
{"formula": "NaUF6", "space_group": "Fm-3m", "property": "electric field gradients and quadrupole couplings", "method": {"name": "r²SCAN+U (U = 1 eV on uranium)", "program": "dft", "known_error": "In our tests on 74 crystals, none a known magnet or with a U, 83 quadrupole couplings lay typically 10% from the measured ones, but small ones can be far off, and in four salts with nearly degenerate d orbitals Fe's Mössbauer splittings were mostly 1.6 to 3 times too large."}, "notes": ["The gradients are for atoms at rest. Vzz is the tensor's principal value of largest size.", "Spin–orbit coupling is left out, which can move the gradients at and beside U. In our tests it moved some heavy elements' by next to nothing, and Bi's in Bi₂Se₃ by over half.", "The gradients are those of the magnetic state, whose order, uneven filling of the orbitals or slight distortion can give a site a gradient or an asymmetry that the structure's symmetry forbids. Where it makes a site's atoms differ, the largest is given.", "The remaining notes are on the crystal's structure and ground state.", "The ground state's moments on uranium are the spins alone, without the orbital moments that spin–orbit coupling brings. The real moments on uranium, and their order, may be quite different, or they may vanish.", "In our tests on UO₂, CeO₂ and CeF₃, the gap in r²SCAN+U was about 1 to 3 eV too narrow (against the measured gaps in Chen and Kaltsoyannis, J. Phys. Chem. C 126, 11426, 2022; Lukens et al., Chemical Science, 2023; and Itoh et al., Journal of Luminescence, 2009).", "With spin–orbit coupling a gap in r²SCAN+U is usually too narrow, so it needn't be nearer the real one than the gap without.", "r²SCAN+U can choose the wrong magnetic order, or give one to a crystal that really has none."], "caution": "The crystal's structure or ground state is in some doubt; see the notes after the results.", "structure": {"cell": {"a": 8.715}, "sites": [["Na", "4a", 0, 0, 0], ["U", "4b", 0.5, 0.5, 0.5], ["F", "24e", 0.2614, 0, 0]], "relaxed_in": "r²SCAN+U (U = 1 eV on uranium)", "starting_structure": "a calculated one from the Materials Project"}, "values": {"sites": {"Na": {"Vzz_1e21_V_per_m2": 0.0}, "U": {"Vzz_1e21_V_per_m2": 0.0}, "F": {"Vzz_1e21_V_per_m2": 4.56, "asymmetry": 0.0, "Vzz_axis": "along ⟨100⟩ (along its bonds to Na and U)"}}}, "ground_state": {"method": "r²SCAN+U", "program": "dft", "energy_above_hull_meV_per_atom": 0, "magnetic_order": "ferromagnetic", "kind_of_order_is_decided_in_this_method": false}, "notes_on_the_results": {"notes": ["Among the atoms of F, Vzz lies along 3 different directions.", "By Löwdin's projections, F's p orbital along the axis of Vzz holds 1.78 electrons, and the two across it 1.86 each on average. These counts move charge from anions to cations, so they compare only between sites with like neighbours, and to about 0.03 electron. In our tests an imbalance of under 0.2 electron followed the gradient poorly.", "The remaining notes are on the crystal's structure and ground state.", "The magnetic order is undecided, since the lowest states are too close to rank with confidence.", "The electrons with a U may settle in several states, and this is the lowest that a search found in this cell."]}, "run_times": {"this_property": ["r²SCAN+U single point with electric field gradients (8 atoms, 6×6×6 k-mesh, spin-polarised): 10 s on 4 vCPUs (AMD EPYC).", "r²SCAN+U single point (8 atoms, 6×6×6 k-mesh, spin-polarised): 10 s on 4 vCPUs (AMD EPYC).", "Together these used 80 vCPU-seconds."]}}